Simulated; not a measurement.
{"formula": "Zr3Co6Ga2", "space_group": "Im-3m", "property": "orbital make-up of the electronic states", "method": {"name": "r²SCAN, with Löwdin's projections of the states", "program": "our DFT code", "known_error": "In our tests on 61 crystals, our DFT code and VASP agreed within 0.05 eV on a centre and 1 point on a share nine times in ten, but another choice of orbitals often changes a share by 10 to 60% of itself, and typically moves a centre by 0.1 eV, or by 0.3 for an early metal's d and 0.7 for a metal's p."}, "notes": ["Our DFT code projects the states on free atoms' orbitals, made orthogonal by Löwdin's method, and our own script averages over energy, so counts and shares are approximate.", "A shell's centre is the mean energy of the middle 80% of its filled states, over all its element's atoms, and its marks are the means around their 10% and 90% points. Its count includes its share of the bonds, so a formally empty shell has one too.", "Energies are from the Fermi level, and states are counted down to −12 eV, or −17 for Zr 4d, Ga 4s and Ga 4p. A shell may have gaps between its marks, so its centre is a mean and needn't be a level. Weight in a distant band can pull a mark far out, and the centre too.", "Densities of states are of both spins, and are converged to about 5%, except beside narrow peaks and in dips. Those at the Fermi level are averaged over about 0.1 eV, so beside a steep edge they take in its tail.", "The rest of the states lies in shells that aren't named, such as most elements' outer s, or in no orbital, as between the atoms. Most metals' empty p shells aren't projected on, so their neighbours' counts and shares take in part of that weight.", "The remaining notes are on the crystal's structure and ground state.", "r²SCAN puts the magnetic metals Cr, Fe and Co too low in energy beside many of their compounds, so one that has been made can seem unstable, most of all where that element is among its competing phases.", "r²SCAN can give a metal moments that are too large, or that the real one lacks, and can choose the wrong order."], "values": {"filled_shells": {"Zr 4d": {"electrons_per_atom": 3.1, "centre_eV": -2.29, "lower_mark_eV": -5.2, "upper_mark_eV": -0.4}, "Co 3d": {"electrons_per_atom": 7.8, "centre_eV": -2.51, "lower_mark_eV": -4.2, "upper_mark_eV": -0.9}, "Ga 4s": {"electrons_per_atom": 1.2, "centre_eV": -7.58, "lower_mark_eV": -9.0, "upper_mark_eV": -3.2}, "Ga 4p": {"electrons_per_atom": 2.7, "centre_eV": -3.44, "lower_mark_eV": -5.8, "upper_mark_eV": -0.8}}, "states_at_the_fermi_level_per_eV_per_atom": 0.87, "mean_states_per_eV_per_atom_in_ranges_from_the_fermi_level": {"−1.5 to 0 eV": 0.9, "−0.3 to 0 eV": 0.54, "0 to 0.3 eV": 1.34, "0 to 1.5 eV": 0.91}, "shares_at_the_fermi_level_percent": {"Co 3d": 59, "Zr 4d": 24, "Ga 4p": 9, "the rest": 7}, "states_at_the_fermi_level_per_eV_per_atom_of_its_element": {"Zr 4d": 0.78, "Co 3d": 0.95, "Ga 4s": 0.011, "Ga 4p": 0.45}}, "structure": {"cell": {"a": 8.584}, "sites": [["Zr", "12e", 0.2836, 0, 0], ["Co", "24h", 0, 0.3425, 0.3425], ["Ga", "8c", 0.25, 0.25, 0.25]], "relaxed_in": "r²SCAN", "starting_structure": "a calculated one from the Alexandria database"}, "ground_state": {"method": "r²SCAN", "program": "our DFT code", "energy_above_hull_meV_per_atom": 55, "magnetic_order": "ferromagnetic"}, "notes_on_the_results": {"notes": ["Within 1.5 eV of the Fermi level the density of states, per eV and atom and averaged over about 0.1 eV, is highest (1.52) at +0.10 eV. It stays above half of that from −0.03 to +0.53 eV. Within 1.5 eV of the Fermi level it is lowest (0.51) at −0.15 eV."]}, "run_times": {"this_property": ["Our DFT code, r²SCAN single point with density of states (22 atoms, 6×6×6 k-mesh, 11×11×11 k-mesh for the density of states, spin-polarised): 46 s on 16 vCPUs (AMD EPYC)."]}}